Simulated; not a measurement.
{"formula": "NdGaO3", "space_group": "Pnma", "property": "the optical frequencies, with the atoms that move in each", "method": {"name": "lattice dynamics at Γ, starting from the crystal as relaxed in vdW-DF2", "program": "VASP 6.6.1", "run_in": "vdW-DF2", "as_run": ["VASP calculated the vibrations at Γ from displacements in vdW-DF2, for the relaxed crystal."], "in_general": "The harmonic frequencies at the zone centre of the primitive cell are calculated in the ground state's own method and magnetic order, for a metal or an insulator. They leave out the longitudinal shift, anharmonicity and the rest of the zone, so they can't show that a crystal is stable. Against 15 or more crystals' measurements, r²SCAN's and HSE06's highest frequency was typically 2 or 3% off, more if soft. Our DFT code gives the force constants, or VASP the forces on displaced atoms, from which our own scripts take them. The scripts impose the crystal's symmetry and the acoustic sum rule, and find the modes.", "caveats": ["Our PAW files hold the 4f electrons of Nd in the core, as those of a trivalent ion, so its 4f moments and levels are left out unless a method treats that shell by name."]}, "notes": ["VASP calculated the vibrations at Γ from displacements in vdW-DF2, for the relaxed crystal."], "values": {"lowest_optical_vibration_at_Γ_in_cm⁻¹": 86, "highest_vibration_at_Γ_without_the_longitudinal_shift_in_cm⁻¹": 581}, "structure": {"cell": {"a": 5.747, "b": 7.944, "c": 5.569}, "sites": [["Nd", "4c", 0.0544, 0.25, 0.4871], ["Ga", "4a", 0, 0, 0], ["O", "4c", 0.4744, 0.25, 0.5904], ["O", "8d", 0.2039, 0.5478, 0.7055]], "relaxed_in": "vdW-DF2", "starting_structure": "a measured one from the Crystallography Open Database"}, "notes_on_the_results": {"notes": ["Optical vibrations at Γ in cm⁻¹, each with the element that has the largest share of its kinetic energy: 86 (85% Nd), 101 (94% Nd), 101 (71% Nd), 104 (69% Nd), 107 (98% Nd), 137 (97% Nd), 141 (90% Nd), 144 (87% Ga), 151 (78% Ga), 154 (99% Nd), 156 (90% Nd), 164 (37% O), 165 (42% Ga), 166 (96% Ga), 169 (61% Ga), 206 (55% Ga), 210 (61% Ga), 212 (97% O), 220 (59% O), 222 (61% Ga), 230 (88% O), 246 (49% Ga), 246 (53% O), 251 (99% O), 256 (83% Ga), 259 (46% Ga), 260 (99% O), 263 (69% Ga), 274 (100% O), 282 (75% Ga), 285 (99% O), 298 (89% O), 302 (73% O), 310 (99% O), 313 (100% O), 318 (95% O), 326 (94% O), 326 (97% O), 336 (98% O), 347 (98% O), 352 (89% O), 398 (91% O), 433 (100% O), 434 (99% O), 442 (98% O), 444 (100% O), 447 (97% O), 453 (99% O), 472 (98% O), 482 (99% O), 488 (100% O), 493 (99% O), 501 (90% O), 513 (99% O), 538 (96% O), 562 (100% O), 581 (100% O). In a polar crystal these are the transverse frequencies.", "Each element's frequency in cm⁻¹, if one of its atoms moved in every primitive cell, all in step, with the other atoms held, as a root mean square over sites and directions: Nd 145, Ga 216 and O 381. The root mean square of all the frequencies at Γ, with the three acoustic ones as zero, is 317 cm⁻¹."]}, "run_times": {"this_calculation": ["VASP, vdW-DF2 forces in one displaced cell for Γ phonons, 20 runs (20 atoms, 72 k-points): 2.6 to 5.4 min each on 16 vCPUs, summing to 79 min."]}}